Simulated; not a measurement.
{"formula": "PdCu2Ga3", "space_group": "Pmc2_1", "property": "optical response and colour of a metal", "method": {"name": "r²SCAN", "program": "dft", "known_error": "In our tests on 21 metals, its reflectance near 633 nm missed the measured one by 4 percentage points in the median, but by 19 to 28 in copper, TiN and AuAl₂, and in an earlier test by 38 in VN."}, "notes": ["The spectrum is that of independent particles, without local fields or spin–orbit coupling. The free electrons' damping isn't calculated, but taken as 0.1 eV. The transitions between bands are smeared by 0.1 eV, and their lifetimes, which would smooth peaks and dips, are left out.", "A reflectance is a flat surface's at normal incidence, and the colour is that of its mirror reflection in daylight. They and ε are means over polarisations. The film is free-standing and has that mean ε, and the sunlight is AM1.5G. The sphere is far smaller than the wavelength, and a value for a range is a mean over photon energy.", "r²SCAN puts the filled d bands of Cu too high, so any transitions from them begin too low, in a true metal by some tenths of an eV.", "The lowest plasmon is taken as the first energy at which ε₁ rises through zero with an ε₂ under 2, or under 5 if that zero is sharp. The strongest peak of energy loss can lie far higher. Over 8 eV ε₁ often grazes zero, so the plasmon can be many eV wide, and another zero could have counted. Its energy hasn't been tested against measurement."], "values": {"unscreened_plasma_energy_of_free_electrons_eV": 5.62, "least_unscreened_plasma_energy_over_polarisations_eV": 4.46, "polarisation_of_plasmon_and_onset": "along a", "lowest_plasmon_eV": 14.86, "interband_onset_eV": null, "reflectance_percent": {"450 nm": 63, "550 nm": 61, "633 nm": 63, "650 nm": 63}, "permittivity_at_633_nm": {"ε1": -7.0, "ε2": 24}, "interband_ε2": {"0.5 eV": 106, "0.75 eV": 56, "1 eV": 40, "1.25 eV": 34, "1.5 eV": 25, "2 eV": 23, "3 eV": 14, "5 eV": 7.8}, "plasmonic_quality_−ε1/ε2_at_633_nm": 0.29, "colour_CIELAB": {"L*": 83, "a*": 1, "b*": 0, "C*": 1}, "sunlight_absorbed_by_an_opaque_piece_percent": 31, "daylight_through_a_10_nm_film_percent": 19, "width_of_hyperbolic_range_eV": 0.0, "absorption_of_a_small_sphere_in_water_um2_per_um3": {"400 to 700 nm": 13, "700 to 1350 nm": 4.0}, "mean_interband_ε2_from_800_to_2500_nm": 46}, "structure": {"cell": {"a": 3.944, "b": 8.359, "c": 5.164}, "sites": [["Pd", "2a", 0, 0.0933, 0], ["Cu", "2a", 0, 0.2359, 0.4821], ["Cu", "2b", 0.5, 0.4429, 0.548], ["Ga", "2a", 0, 0.4095, 0.867], ["Ga", "2b", 0.5, 0.0948, 0.667], ["Ga", "2b", 0.5, 0.2628, 0.1721]], "relaxed_in": "r²SCAN", "starting_structure": "a calculated one from the Alexandria database"}, "ground_state": {"method": "r²SCAN", "program": "dft", "energy_above_hull_meV_per_atom": 54, "magnetic_order": "none"}, "notes_on_the_results": {"notes": ["The free electrons' plasma energy is 5.62 eV (6.9 along a, 4.5 along b and 5.2 along c). The plasmon is given for light polarised along a, where the crystal conducts best. With the transitions between bands, the lowest plasmon lies at 14.86 eV, where that polarisation's ε₁ rises through zero and ε₂, with the free electrons' part, is 0.86.", "For light polarised along a, the ε₂ of the transitions between bands is already over 1 at 0.3 eV, the lowest energy that is looked at, so no onset is given. A clear window, in which it stays under 1 just above the plasmon, is looked for only where the plasmon lies under 5 eV.", "At 633 nm, depending on the polarisation, it reflects 64% along a, 61% along b and 63% along c, a contrast of 3 points.", "The absorption of a small sphere of it in water has no strong, clear peak between 0.5 and 5 eV, but rises to 69 μm² per μm³ by 5 eV. The sphere's plasmon needs ε₁ near −3.5 and a small ε₂."]}, "run_times": {"this_property": ["r²SCAN single point with independent-particle optics (12 atoms, 360 k-points, 180-point k-mesh for the optics, 160 bands, k·p interpolation between the k-points): 5.2 min on 4 vCPUs (Intel Xeon)."]}}